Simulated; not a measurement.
{"formula": "Mg30CoSnO32", "space_group": "P4/mmm", "property": "Mössbauer parameters", "of": {"nucleus": "119Sn"}, "method": {"name": "r²SCAN", "program": "dft", "known_error": "In our tests its isomer shifts missed 27 measured ones by 0.12 mm/s on average, and its splittings were typically a quarter off, and too large for tin(II)."}, "notes": ["The parameters are for atoms at rest. Velocities are for the γ ray of 23.87 keV. They are calculated without the U, on the structure and in the magnetic order that r²SCAN+U gave. The splitting has the sign of eQVzz, for the excited level's tabulated quadrupole moment Q of −132 mb (Stone, IAEA, INDC(NDS)-0833, 2021).", "The hyperfine field rests on the calculated magnetic order, leaves out its orbital and dipolar parts, and isn't given as a value. At Sb in Pd₂MnSb it was 15% too large (Phys. Rev. C 13, OSTI 7362589).", "The isomer shift is against CaSnO₃ or SnO₂, from the density at the nucleus by a straight line that is fitted to the measured shifts of 27 sites. How well it ranks similar crystals hasn't been tested.", "Spin–orbit coupling is left out, which can move the gradients at and beside Sn. In our tests it moved some heavy elements' by next to nothing, and Bi's in Bi₂Se₃ by over half.", "The gradients are those of the magnetic state, whose order, uneven filling of the orbitals or slight distortion can give a site a gradient or an asymmetry that the structure's symmetry forbids.", "The remaining notes are on the crystal's structure and ground state.", "In our tests on oxides, the gap in r²SCAN with a U missed measured ones by 0.5 eV on average, and was about as often too wide as too narrow.", "r²SCAN+U can choose the wrong magnetic order, or give one to a crystal that really has none."], "caution": "The crystal's structure or ground state is in some doubt; see the notes after the results.", "values": {"sites": {"Sn": {"isomer_shift_mm_per_s": 4.16, "quadrupole_splitting_mm_per_s": 0.04, "Vzz_1e21_V_per_m2": -0.47, "asymmetry": 0.71, "Vzz_axis": "along c (towards a neighbouring O)", "contact_hyperfine_field_T": null}}}, "structure": {"cell": {"a": 8.502, "c": 8.491}, "sites": [["Mg", "1a", 0, 0, 0], ["Mg", "1b", 0, 0, 0.5], ["Mg", "2e", 0, 0.5, 0.5], ["Mg", "2f", 0, 0.5, 0], ["Mg", "4j", 0.25, 0.25, 0], ["Mg", "4k", 0.2456, 0.2456, 0.5], ["Mg", "8s", 0.2495, 0, 0.2493], ["Mg", "8t", 0.2451, 0.5, 0.2454], ["Co", "1c", 0.5, 0.5, 0], ["Sn", "1d", 0.5, 0.5, 0.5], ["O", "2g", 0, 0, 0.2492], ["O", "2h", 0.5, 0.5, 0.2314], ["O", "4i", 0, 0.5, 0.2472], ["O", "4l", 0.2487, 0, 0], ["O", "4m", 0.2466, 0, 0.5], ["O", "4n", 0.2426, 0.5, 0], ["O", "4o", 0.2297, 0.5, 0.5], ["O", "8r", 0.2505, 0.2505, 0.2502]], "relaxed_in": "r²SCAN+U (U = 2.3 eV on Co)", "starting_structure": "a calculated one from the Materials Project"}, "ground_state": {"method": "r²SCAN+U", "program": "dft", "energy_above_hull_meV_per_atom": 71, "magnetic_order": "antiferromagnetic"}, "notes_on_the_results": {"notes": ["At Sn the calculation gives a contact hyperfine field of zero.", "By Löwdin's projections, Sn's valence shell holds 1.78 s and 1.60 p electrons, of which the p orbital along the axis of Vzz holds 0.53 electrons, and the two across it 0.53 each on average. These counts move charge from anions to cations, so they compare only between sites with like neighbours, and to about 0.03 electron. In our tests an imbalance of under 0.2 electron followed the gradient poorly. In a few test crystals an s electron was worth about +3.6 mm/s of shift, and a p electron −0.4.", "The remaining notes are on the crystal's structure and ground state.", "The lowest calculated mixture of competing phases rests on the fitted energy of Co, with which that metal's compounds are usually off by 0.1 eV for each of its atoms, and seldom by over 0.3. Alloys and other metal-rich compounds of Co are left out in r²SCAN+U, and one of them might lower the mixture.", "The electrons with a U may settle in several states, and this is the lowest that a search found in this cell."]}, "run_times": {"this_property": ["r²SCAN single point, 3 runs (128 atoms, spin-polarised): from 3.6 min (2×2×2 k-mesh) to 9.8 min (3×3×3 k-mesh) on 16 vCPUs (Intel Xeon), summing to 21 min.", "r²SCAN single point with electric field gradients (128 atoms, 3×3×3 k-mesh, spin-polarised): 5.4 min on 16 vCPUs (Intel Xeon).", "Together these used 6.9 vCPU-hours."]}}